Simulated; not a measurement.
{"formula": "Ga3AlP4", "space_group": "P-43m", "property": "a dopant's or impurity's charge states, levels and formation energy", "of": {"defect": "Mg on Al's site"}, "series": ["Guests on Al's site in Ga3AlP4 (P-43m)", "Mg on Al's site in different crystals"], "results": {"r²SCAN": {"method": {"name": "r²SCAN supercell at one k-point, searched from several starting structures in PBEsol, corrected for its size, and set against HSE06's band edges, with the energies of the states that are stable or nearly so from a larger supercell of 96 atoms", "program": "VASP 6.6.1 for the supercells and the alignment of the band edges, and our DFT code for the host's permittivities, gap in HSE06 and competing phases, with our own scripts for the search, the relaxations and the size correction", "known_error": "As it's run here, 23 levels of single acceptors were 0.20 eV from measured ones on average, or 48% of their mean depth, and mostly too deep. It gave no value for 1 more, which may be the harder ones. The tests of the method as it's run here weren't blind: the calculation, and our rules for which values count, were refined after results on those cases had been seen, though nothing was fitted to them. With earlier builds and no larger supercell, a blind test missed our pass mark on 15 acceptors, whose depths were 0.20 eV from measured ones on average (75% of the mean depth), and mostly too large. Formation energies were checked only for 8 interstitial 3d metals in Si, and were 0.43 eV (16%) from measured ones on average, and mostly too low.", "formation_energies": "They are VASP's, all raised by 0.01 eV, which is our DFT code's difference from it on single points at a charge of −1, each with its own elements. That is because VASP's PAW files here are lighter."}, "values": {"host_band_gap_in_HSE06_eV": 2.29, "stable_charges": [0, -1], "transition_levels": [{"charges": "0/-1", "rests_on": "a hydrogen-like model with r²SCAN's band mass", "above_valence_band_eV": 0.08, "below_conduction_band_eV": 2.21, "kind": "shallow acceptor"}], "formation_energy_with_fermi_level_at_valence_band_top_eV": {"0": 1.62, "-1": 1.7}, "formation_energy_with_fermi_level_in_mid_gap_eV": 0.56, "growth_for_these_energies": {"favours_the_defect": "most", "chemical_potentials_from_elements_at_0_K_eV": {"Mg": -1.25, "Al": -1.31}, "in_equilibrium_with": ["solid MgP₄ from the Materials Project", "solid AlP from the Materials Project", "solid Mg₃P₂ from the Materials Project"]}}, "bader_charges": {"method": "Bader's partition of r²SCAN's density in our DFT code, on VASP's structures and spins, in units of e. They are usually much smaller than formal charges.", "by_the_cell's_charge": {"−1": {"guest": 1.61, "atom_that_it_replaces": 2.21, "nearest_neighbours": [{"element": "P", "count": 4, "mean_charge": -1.17, "in_the_perfect_crystal": -1.24}]}}}, "second_code": {"method": "Our DFT code repeated the stable states in r²SCAN as single points on VASP's structures and spins, with its own PAW files and its own energies of the elements. It then searched each for a lower electronic state, with the spin free and the atoms held. The structures, the band edges, any change in a larger supercell and any hydrogen-like estimate are taken from the first calculation, so those aren't checked.", "formation_energy_from_the_elements_in_mid_gap": {"VASP_eV": 0.6, "dft_eV": 0.61, "difference_as_percent": 1.5}, "search_by_charge": {"−1": "It found no state more than 0.05 eV lower."}}}, "HSE06": {"method": {"name": "HSE06 supercell at one k-point, with the atoms relaxed from where r²SCAN left them after a search in PBEsol, and corrected for its size, with r²SCAN's changes of energy in a larger supercell of 96 atoms", "program": "Our DFT code, after the semilocal runs in VASP 6.6.1, with our own scripts for the search, the relaxations and the size correction", "known_error": "As it's run here, 22 levels of single acceptors were 0.12 eV from measured ones on average, or 29% of their mean depth. It gave no value for 2 more, which may be the harder ones. The tests of the method as it's run here weren't blind: the calculation, and our rules for which values count, were refined after results on those cases had been seen, though nothing was fitted to them."}, "values": {"host_band_gap_eV": 2.29, "stable_charges": [0, -1], "transition_levels": [{"charges": "0/-1", "rests_on": "a hydrogen-like model with r²SCAN's band mass", "above_valence_band_eV": 0.08, "below_conduction_band_eV": 2.21, "kind": "shallow acceptor"}]}}, "DD-RSH-CAM": {"method": {"name": "DD-RSH-CAM supercell at one k-point, with the atoms relaxed from where r²SCAN left them after a search in PBEsol, and corrected for its size, with r²SCAN's changes of energy in a larger supercell of 96 atoms", "program": "Our DFT code, after the semilocal runs in VASP 6.6.1, with our own scripts for the search, the relaxations and the size correction", "known_error": "As it's run here, 20 levels of single acceptors were 0.53 eV from measured ones on average, or 122% of their mean depth, and mostly too deep. We count that as a miss. It gave no value for 4 more, which may be the harder ones. The tests of the method as it's run here weren't blind: the calculation, and our rules for which values count, were refined after results on those cases had been seen, though nothing was fitted to them."}, "values": {"host_band_gap_eV": 2.37, "stable_charges": [0, -1], "transition_levels": [{"charges": "0/-1", "rests_on": "a hydrogen-like model with r²SCAN's band mass", "above_valence_band_eV": 0.08, "below_conduction_band_eV": 2.3, "kind": "shallow acceptor"}]}}}, "agreement": "The functionals r²SCAN, HSE06 and DD-RSH-CAM agree that this defect can turn negative (an acceptor level), and that it is stable at a charge of 0 and −1. A level counts here however deep it is, and needn't dope the crystal. The one level that can be compared is (0/−1): r²SCAN, HSE06 and DD-RSH-CAM make it shallow by the same hydrogen-like model, and differ by under 1% of the gap. These results aren't independent: the hybrids start from r²SCAN's structures and spins, or from each other's, and try no other charge, and r²SCAN takes HSE06's band edges.", "formation_energy_from_the_elements_in_mid_gap": {"about": "The guest comes from its element at 0 K, and any atom that it replaces returns to its own, so no compound limits their chemical potentials. The Fermi level is in the middle of HSE06's gap, and each method has its own lowest charge there. The elements have r²SCAN's structures and magnetic orders in each method, but for weak moments and moves worth under 0.05 eV, and any change that r²SCAN found in a larger supercell is added in each. Unless it's noted otherwise, the r²SCAN and rev-vdW-DF2 values are VASP's, shifted by our DFT code's difference from it on single points in r²SCAN. The HSE06 value comes from the same code and supercells as its levels, with no dispersion forces. The rev-vdW-DF2 value comes from single points in VASP on r²SCAN's structures and spins, at each charge within 0.5 eV of the lowest in r²SCAN. HSE06's and rev-vdW-DF2's formation energies haven't been checked against measurements.", "r²SCAN": {"program": "VASP, shifted towards our DFT code", "charge": -1, "energy_eV": 0.61}, "HSE06": {"program": "our DFT code", "charge": -1, "energy_eV": 0.72, "by_charge_with_fermi_level_at_valence_band_top_eV": {"−1": 1.87}}, "rev-vdW-DF2": {"program": "VASP, shifted towards our DFT code", "charge": -1, "energy_eV": 0.6}, "agreement": {"on_the_sign": "they agree", "spread_eV": 0.12, "spread_as_percent_of_the_mean_size": 19}}, "explaining_quantities": {"about": "These are for the first supercell, and the charges that came out stable, except those whose energy is only an estimate. Each functional relaxes from the last one's structure, and stops once it's predicted to gain under 8 meV more (16 in r²SCAN, after its first step), so distances may be a few hundredths of an Å off its own minimum, or still the last one's. One k-point can split bonds that should be equal, by as much as 6% for a soft centre in a narrow gap, and so a splitting of that size doesn't show a real distortion. A guest's move off its site may be false too. Orbitals are Kohn–Sham ones at the supercell's one k-point, which misses the band edges, and count from that functional's own valence-band top with no correction for the cell's charge, so they aren't transition levels. The nearest atoms needn't all be bonded.", "host_band_edges_on_r²SCAN's_structure_with_the_mean_potentials_aligned": {"r²SCAN": {"valence_band_top_eV": 0.0, "conduction_band_bottom_eV": 1.89}, "HSE06": {"valence_band_top_eV": -0.26, "conduction_band_bottom_eV": 2.03}}, "host_static_permittivity_in_r²SCAN_principal_values": [10.9, 10.9, 10.9], "r²SCAN": {"moments_and_shares": "within VASP's atomic spheres", "nearest_atoms_of_the_replaced_atom_Å": {"P": [2.36, 2.36, 2.36, 2.36]}, "by_charge": {"-1": {"no_atom_moved_in_this_functional": true, "nearest_atoms_Å": {"P": [2.46, 2.46, 2.46, 2.46]}, "guest_off_its_site_Å": 0.0, "largest_move_of_a_host_atom_Å": 0.1, "the_cell's_moment_μB": 0, "highest_filled_orbital": {"eV": -0.39, "percent_on_the_guest": 2}, "lowest_empty_orbital": {"eV": 2.19, "percent_on_the_guest": 1}}}}, "HSE06": {"moments_and_shares": "Hirshfeld's and Voronoi's, in our DFT code", "nearest_atoms_of_the_replaced_atom_Å": {"P": [2.36, 2.36, 2.36, 2.36]}, "by_charge": {"-1": {"no_atom_moved_in_this_functional": true, "nearest_atoms_Å": {"P": [2.46, 2.46, 2.46, 2.46]}, "guest_off_its_site_Å": 0.0, "largest_move_of_a_host_atom_Å": 0.1, "the_cell's_moment_μB": 0, "highest_filled_orbital": {"eV": -0.44, "percent_on_the_guest": 4}, "lowest_empty_orbital": {"eV": 2.61, "percent_on_the_guest": 1}}}}, "DD-RSH-CAM": {"moments_and_shares": "Hirshfeld's and Voronoi's, in our DFT code", "nearest_atoms_of_the_replaced_atom_Å": {"P": [2.35, 2.35, 2.35, 2.35]}, "by_charge": {"-1": {"no_atom_moved_in_this_functional": true, "nearest_atoms_Å": {"P": [2.45, 2.45, 2.45, 2.45]}, "guest_off_its_site_Å": 0.0, "largest_move_of_a_host_atom_Å": 0.1, "the_cell's_moment_μB": 0, "highest_filled_orbital": {"eV": -0.43, "percent_on_the_guest": 4}, "lowest_empty_orbital": {"eV": 2.73, "percent_on_the_guest": 1}}}}}, "structure": {"host": {"relaxed_in": "r²SCAN", "relaxed_by": "our DFT code", "cell": {"a": 5.459}, "sites": [["Ga", "3c", 0, 0.5, 0.5], ["Al", "1a", 0, 0, 0], ["P", "4e", 0.25, 0.25, 0.25]], "starting_structure": "an ordered model of a disordered alloy, made by putting other elements into a structure from the Materials Project or the Crystallography Open Database and relaxing it with the learned potential PET-OMat"}, "defect_in_r²SCAN": {"supercell_vectors_Å": [[-5.459, -5.459, 5.459], [-5.459, 5.459, 5.459], [-5.459, 0.0, -10.919]], "the_16_nearest_atoms_from_the_guest_by_charge_Å": {"-1": [["P", -1.41, -1.43, 1.41], ["P", 1.41, -1.43, -1.42], ["P", 1.42, 1.42, 1.42], ["P", -1.41, 1.42, -1.43], ["Ga", -2.74, -0.03, 2.72], ["Ga", 2.74, -0.03, -2.73], ["Ga", 2.74, 0.03, 2.74], ["Ga", 0.02, 2.74, 2.73], ["Ga", -2.74, 2.74, -0.03], ["Ga", -2.73, 0.03, -2.75], ["Ga", 2.74, 2.74, 0.02], ["Ga", -0.02, 2.74, -2.74], ["Ga", 2.74, -2.75, -0.04], ["Ga", -2.74, -2.75, 0.03], ["Ga", -0.03, -2.75, 2.74], ["Ga", 0.03, -2.75, -2.75]]}}}, "notes": {"on all the methods": ["Charges from +3 to −1 were calculated, in a supercell of 48 atoms whose images lie 9.5 Å apart. There, at one mean-value k-point, away from Γ, VASP relaxed 21 defect structures with PBEsol, and then, with r²SCAN, the best at each charge that the defect held. A relaxation stops, often at its first step in the second functional, once it is predicted to gain under 4 meV more in the first or 8 meV in the second (16 after its first step), and that gain is counted. One that runs out of steps may have up to 50 meV left. The size correction (after Kumagai and Oba) uses a static permittivity of 10.9. Of the structures in PBEsol, 4 began from random distortions, at a charge of −1. Where PBEsol left other forms near the best there, the lowest few were relaxed in r²SCAN too. Last, one in PBEsol began from the best structure of a nearby charge. That stage found no clearly lower state that is counted.", "Only the nearest neighbours are listed, so longer bonds may be left out.", "Every value leaves out spin–orbit coupling, which in r²SCAN narrows the host's gap by 0.02 eV (1%).", "The host was relaxed with its symmetry kept. On a coarser k-mesh that both codes took, VASP's gap with the supercell's PAW files differs from our DFT code's in HSE06 by +0.000 eV (+0.0%), and in DD-RSH-CAM by +0.007 eV (+0.3%).", "DD-RSH-CAM's share of exact exchange comes from the electronic permittivity in r²SCAN, and wasn't made self-consistent. Fitted to the screening in the random-phase approximation on r²SCAN's bands, its inverse range is 1.25 Å⁻¹.", "The search can still miss a lower structure. In 91 settled defects of a random sample, twelve further random starting structures at each charge that they held lowered the least energy at some Fermi level by over 0.1 eV in 11, in r²SCAN's first supercell. The median of those falls was 0.4 eV (17% of the gap), and the largest 1.9 eV. Counting unstable charges too, 27 of 424 states fell by over 0.1 eV. This record's values include no such further random structures.", "To scale any error here, 0.1 eV is 4.4% of this crystal's gap in HSE06. The tests and other runs of ours that the methods' notes cite mostly used earlier builds of the programs."], "on r²SCAN": ["Aligned by the mean electrostatic potential, HSE06's valence-band top lies 0.26 eV below r²SCAN's, and its conduction-band bottom 0.14 eV above r²SCAN's, whose gap is 1.89 eV with the supercell's settings. Unless it is said below, a deep level stays put while those edges move, so its depth changes by that edge's shift.", "With r²SCAN, VASP also relaxed the states that are stable or nearly so in a larger supercell, of 96 atoms whose images lie 13.4 Å apart, and corrected them likewise. That changed their energies by +0.02 eV at −1. The results include those changes, while the structures are the first cell's. Any other charge takes the change of the nearest one that was repeated. Counting from the valence-band top, the first cell alone gave (0/−1) shallow, about 0.076 eV from the valence-band top by a hydrogen-like model.", "The level (0/−1) is shallow: no deeper state of its hole was found by a search that began in PBEsol, and a hydrogen-like model with a calculated band mass of 0.67 free-electron masses binds it by roughly 0.076 eV.", "At a charge of −1, it has 4 P at 2.46 Å, where Al had 4 P at 2.36 Å.", "These energies put the crystal 3 meV per atom above its competing phases of other formulas, which is within the functional's error, so it is taken as level with them, which narrows the chemical potentials' range or fixes them.", "With the Fermi level at the valence-band top, the formation energy is 4.65 eV at a charge of +3, 3.66 eV at +2 and 2.91 eV at +1. By these runs those charges are never stable, and in a larger cell the defect may not keep them.", "With the Fermi level less than 0.59 eV below the conduction-band bottom its energy is below zero, so it would form until it had pushed the Fermi level back.", "The chemical potentials rest on energies at 0 K in r²SCAN, by our DFT code, of the elements, the host and any competing phases, each relaxed within its symmetry and searched for lower magnetic states in small cells. Those phases were picked from lists of known and predicted crystals by earlier calculations and learned potentials' estimates, so one may have been missed. Unmeasured cells that seem to be only the host with a little of the guest weren't counted."], "on HSE06": ["Our DFT code then relaxed the perfect cell and five of the defect's structures in HSE06, on the same lattice. The perfect cell's atoms hardly moved. The valence-band top and the gap of 2.29 eV are HSE06's by our DFT code for the crystal's own cell, whose atoms were relaxed likewise, but on a k-mesh and with its symmetry kept. That hardly changed the gap.", "At each structure's end our DFT code searched for a lower electronic state, with the net spin free. The atoms were held in that search, so it can miss a state that is lower only once they have moved. For the states that count it found none more than 0.03 eV lower.", "With r²SCAN, VASP also relaxed the states that are stable or nearly so in a larger supercell, of 96 atoms whose images lie 13.4 Å apart, and corrected them likewise. That changed their energies by +0.02 eV at −1. HSE06 wasn't run in that cell, and its energies at those charges are given the same changes. Any other charge takes the change of the nearest one that was repeated.", "As the Fermi level rises through the gap, the defect's charge goes from 0 to −1. (0/−1) is shallow: no deeper state of its hole was found, and a hydrogen-like model with a calculated band mass of 0.67 free-electron masses binds it by roughly 0.076 eV. No positive state was found to be stable in the gap.", "Counting from the valence-band top, the study from r²SCAN's energies, in the same gap, has (0/−1) shallow, about 0.076 eV from the valence-band top by a hydrogen-like model.", "At a charge of −1, it has 4 P at 2.46 Å, where Al had 4 P at 2.36 Å.", "The defect's own relaxation in HSE06 gained 0.12 eV at +3, 0.07 eV at +2, 0.02 eV at +1, 0.01 eV at 0 and 0.00 eV at −1.", "A shallow level's depth isn't the hybrid's own, since the model takes the mass and permittivity that the study in r²SCAN used."], "on DD-RSH-CAM": ["Our DFT code then relaxed the perfect cell and five of the defect's structures in DD-RSH-CAM, on the same lattice. The perfect cell's atoms moved by up to 0.01 Å, which gained 0.01 eV, and the defect's structures were given the same moves beforehand. The valence-band top and the gap of 2.38 eV are DD-RSH-CAM's by our DFT code for the crystal's own cell, whose atoms were relaxed likewise, but on a k-mesh and with its symmetry kept. That widened the gap by 0.01 eV. DD-RSH-CAM's share of exact exchange falls from 100% at short range to 11% at long range, which is the inverse of the crystal's electronic permittivity, and is half way between at 0.4 Å.", "At each structure's end our DFT code searched for a lower electronic state, with the net spin free. The atoms were held in that search, so it can miss a state that is lower only once they have moved. For the states that count it found none more than 0.03 eV lower.", "With r²SCAN, VASP also relaxed the states that are stable or nearly so in a larger supercell, of 96 atoms whose images lie 13.4 Å apart, and corrected them likewise. That changed their energies by +0.02 eV at −1. DD-RSH-CAM wasn't run in that cell, and its energies at those charges are given the same changes. Any other charge takes the change of the nearest one that was repeated.", "As the Fermi level rises through the gap, the defect's charge goes from 0 to −1. (0/−1) is shallow: no deeper state of its hole was found, and a hydrogen-like model with a calculated band mass of 0.67 free-electron masses binds it by roughly 0.076 eV. No positive state was found to be stable in the gap.", "Counting from the valence-band top, the study from r²SCAN's energies, in HSE06's gap of 2.3 eV, has (0/−1) shallow, about 0.076 eV from the valence-band top by a hydrogen-like model.", "At a charge of −1, it has 4 P at 2.45 Å, where Al had 4 P at 2.35 Å.", "The defect's own relaxation in DD-RSH-CAM gained 0.02 eV at +3, 0.04 eV at +2, 0.01 eV at +1, 0.01 eV at 0 and 0.00 eV at −1.", "A shallow level's depth isn't the hybrid's own, since the model takes the mass and permittivity that the study in r²SCAN used."]}, "run_times": ["HSE06 single point, with a search for lower states, in our DFT code (48 atoms): 96 s on 8 vCPUs (AMD EPYC).", "HSE06 relaxation, with a search for lower states, in our DFT code, 6 runs (48 atoms): 35 to 1,353 s each on 8 vCPUs (AMD EPYC, Intel Xeon).", "HSE06 band edges of the host in our DFT code (8 atoms): 6 s on 16 vCPUs (AMD EPYC).", "HSE06 relaxation of the host's own cell in our DFT code (8 atoms): 9 s on 8 vCPUs (AMD EPYC).", "HSE06 band edges of the host in our DFT code (8 atoms): 7 s on 8 vCPUs (AMD EPYC).", "DD-RSH-CAM single point, with a search for lower states, in our DFT code (48 atoms): 88 s on 8 vCPUs (AMD EPYC).", "DD-RSH-CAM relaxation, with a search for lower states, in our DFT code, 6 runs (48 atoms): 55 to 480 s each on 8 vCPUs (AMD EPYC, Intel Xeon).", "DD-RSH-CAM band edges of the host in our DFT code (8 atoms): 7 s on 16 vCPUs (AMD EPYC).", "DD-RSH-CAM relaxation of the host's own cell in our DFT code (8 atoms): 35 s on 8 vCPUs (Intel Xeon).", "DD-RSH-CAM band edges of the host in our DFT code (8 atoms): 15 s on 8 vCPUs (AMD EPYC).", "HSE06 single point of a reference in our DFT code, 2 runs (1 to 2 atoms): 11 to 17 s each on 8 vCPUs (AMD EPYC).", "r²SCAN single point, with a search for lower states, in our DFT code, 2 runs (48 atoms): 35 to 55 s each on 8 vCPUs (Intel Xeon).", "r²SCAN single point of a reference in our DFT code, 2 runs (1 to 2 atoms): 6 to 7 s each on 8 vCPUs (Intel Xeon)."]}